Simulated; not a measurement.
{"step": "AlH2(Me-amd)* → AlH2* + Me-amd*", "abbreviations": {"Me-amd": "N,N'-dimethylacetamidinate, C4H9N2"}, "face": "Ir(111)", "about": "Part of a network of reactions for the thermal atomic layer deposition of Ir on itself. The slab was cut from the crystal at rev-vdW-DF2's lattice (a = 3.859 Å), and is 11.1 Å thick, with its lowest 67% of atoms held. In rev-vdW-DF2's tests of this slab with Cl, CO and an adatom, a finer k-mesh than the energies' moved an energy of adsorption by up to 0.02 eV (1.0%), a wider cell (where the site was the same) by 0.05 eV (2.3%), and more held layers by 0.06 eV (2.9%), where the percentages are of those energies' mean size.", "method": "Plane-wave PAW DFT in our DFT code. rev-vdW-DF2 made the structures and vibrations, from starts that learned potentials proposed, and r²SCAN+rVV10, optB88-vdW and RPBE are single points on those structures. optB88-vdW is close kin to rev-vdW-DF2, so their agreement shows little, and RPBE has no dispersion, so it binds large fragments too weakly. A star marks what is adsorbed. Each fragment is alone in its cell on a clean face, where a film that grows is crowded and rough. Energies are electronic, with no zero-point energy unless they say so. The slab is Ir96, with its lowest 64 atoms held, in a cell of 1.03 nm² by 30 Å, with a dipole correction. Its k-mesh is 2×2 shifted for structures and 3×3 shifted for energies, which are extrapolated from a Gaussian smearing of 0.2 eV. Each energy had a search for lower electronic states. rev-vdW-DF2's also tested for a magnet, and the other methods have spin only where it found one. Wavenumbers are with the slab held still, so by the reduced mass the stretch of a bond to one of its atoms is too low, by up to about half where that atom is much the lighter. Reactants and products are each at their lowest found, and apart, from runs that aren't among those timed here. Free molecules and solids were relaxed in rev-vdW-DF2 too, in cells and meshes of their own, and each method has one cutoff for them and the slab. Atoms count as bonded within 1.22 times the sum of their covalent radii plus 0.1 Å, and hollows of different stacking aren't told apart.", "search": "The learned potential PET-MAD began 32 scans, and refined the lowest, which it also tried at 24 other places. Another learned potential climbed from 32 copies of the lowest tops. A second search began from a low pose of AlH2(Me-amd)* that DFT had relaxed. DFT tried 3 of the lowest paths, and a lower one may exist. Moves between sites and conformers are taken to be faster than the step. One calculator jumped between all these structures, which is the likely cause of any warning on its trajectory's energy.", "known_errors": ["Against 15 barriers of small molecules on Ru, Rh, Ir and NiAl, derived from measurements (three are those of functionals that match molecular beams, one of them RPBE), the mean absolute error was 0.41 eV (46% of the mean size) in rev-vdW-DF2, 0.50 (55%) in r²SCAN+rVV10, 0.35 (39%) in optB88-vdW and 0.16 (18%) in RPBE. On average rev-vdW-DF2 put the 7 from the gas 0.56 eV (77%) too low, the 5 splittings on the surface 0.29 eV (31%) too low and the 3 recombinations 0.28 eV (22%) too high. In rev-vdW-DF2, 29 differences between them of over 0.2 eV (0.87 on average) were 58% off, and 86% had the right sign. So rev-vdW-DF2 missed our pass mark (0.2 eV and 25%, with differences under 50% off and 85% right in sign). RPBE met it. Trends between faces are barely tested. No measured case had a halogen, a precursor or a large ligand, or was on Mo or a silicide.", "In all 26 whole reactions that were checked against tabulated enthalpies (of metal halides, carbonyls and RuO₄), all four methods put the way from the gaseous precursor to the film too far uphill, by a mean 1.6 to 1.9 eV a molecule (47% to 57% of the mean size). Their spread doesn't show this error, and how it's shared among the steps is unknown.", "A random 162 steps were searched again on PET-MAD alone, about three times as hard and from another seed. In rev-vdW-DF2 its top was over 0.1 eV lower (about 14% of a typical barrier) in 24, and that much higher in 11. Only 10 of the lower ones were converged saddles that lead to the products, and those were at most 0.5 eV lower.", "As a test of the program alone, VASP made r²SCAN+rVV10 single points on the same structures for 1099 steps of smaller fragments without spin. Its barriers differed from our DFT code's by a mean 0.004 eV (0.6% of their mean size), and by at most 0.03."], "outcome": "The top is a saddle that was converged on DFT's forces, with a negative curvature along its mode. DFT relaxations from its two sides gave the structures before and after it. Those could stop at 0.05 eV/Å, so either may be a shelf and no true minimum.", "top_above_the_reactants_eV": {"rev-vdW-DF2": 0.65, "r²SCAN+rVV10": 0.68, "optB88-vdW": 0.68, "RPBE": 1.53, "range": "0.88 eV, 99% of their mean size (0.03 eV without RPBE)"}, "top_above_the_free_molecule_eV": {"rev-vdW-DF2": -3.51, "r²SCAN+rVV10": -4.13, "optB88-vdW": -3.38, "RPBE": -1.6, "range": "2.53 eV, 80% of their mean size (0.75 eV without RPBE)", "signs": "agree"}, "reaction_energy_eV": {"rev-vdW-DF2": 0.41, "r²SCAN+rVV10": 0.41, "optB88-vdW": 0.44, "RPBE": 1.16, "range": "0.75 eV, 124% of their mean size (0.03 eV without RPBE)", "signs": "agree"}, "rates": {"about": "By transition-state theory, at kT/h over the highest in free energy of the top and the two sides, with no tunnelling, diffusion or count of equivalent paths. Where two fragments meet, a constant is per site, and is to be multiplied by both coverages. The adsorbate's atoms vibrate harmonically on a rigid slab, with imaginary modes and those under 50 cm⁻¹ raised to that, which understates the entropy of what is loosely bound.", "°C": [200, 300, 400], "forward": {"rev-vdW-DF2_zero_point_change_to_the_top_eV": 0.02, "rev-vdW-DF2_prefactor_over_the_top_at_300_°C_per_s": "1.1e+10", "log10_rate_constant_per_s": {"rev-vdW-DF2": [3.0, 4.1, 5.0], "r²SCAN+rVV10": [2.7, 3.9, 4.8], "optB88-vdW": [2.7, 3.9, 4.8], "RPBE": [-6.4, -3.6, -1.6], "range": [9.4, 7.7, 6.6], "range_without_RPBE": [0.3, 0.2, 0.2]}}, "backward": {"rev-vdW-DF2_zero_point_change_to_the_top_eV": 0.01, "rev-vdW-DF2_prefactor_over_the_top_at_300_°C_per_s": "1.3e+12", "log10_rate_constant_per_s": {"rev-vdW-DF2": [9.5, 9.9, 10.2], "r²SCAN+rVV10": [9.2, 9.7, 10.0], "optB88-vdW": [9.5, 10.0, 10.3], "RPBE": [8.1, 8.8, 9.3], "range": [1.4, 1.2, 1.0], "range_without_RPBE": [0.3, 0.3, 0.3]}}, "from_the_gas": {"about": "Of an ideal gas that is trapped at every collision, and then either leaves or takes this step, on 15 sites a nm².", "collisions_per_site_and_s_at_10_Pa": [7600.0, 6900.0, 6300.0], "log10_chance_per_collision": {"rev-vdW-DF2": [0.0, 0.0, 0.0], "r²SCAN+rVV10": [0.0, 0.0, 0.0], "optB88-vdW": [0.0, 0.0, 0.0], "RPBE": [0.0, 0.0, 0.0], "range": [0.0, 0.0, 0.0], "range_without_RPBE": [0.0, 0.0, 0.0]}}}, "in_rev-vdW-DF2": {"apart": {"AlH2(Me-amd)*": "Al to 3 Ir; H to 1 Ir (×2)", "AlH2*": "Al to 3 Ir; H to 1 Ir", "Me-amd*": "N to 1 Ir (×2)"}, "along_the_path": {"before": {"eV_against_the_top_on_the_structures_mesh": -0.17, "parting_Al1–N12_Å": 2.05, "bonded": "Al to 3 Ir; N to 1 Ir (×2); H to 1 Ir"}, "top": {"eV_against_the_top_on_the_structures_mesh": 0.0, "parting_Al1–N12_Å": 2.58, "bonded": "Al to 3 Ir; N to 1 Ir (×2); H to 1 Ir"}, "after": {"eV_against_the_top_on_the_structures_mesh": -0.16, "parting_Al1–N12_Å": 3.38, "bonded": "Al to 3 Ir; N to 1 Ir (×2); H to 1 Ir"}}, "at_the_top": {"bonds_to_the_slab_Å": {"Al1–Ir(s)": [2.4, 2.48, 2.87], "N6–Ir(s)": [2.07], "N12–Ir(s)": [2.1], "H17–Ir(s)": [1.63]}, "own_bonds_Å": {"C2–N6": 1.47, "N6–C7": 1.32, "C7–C8": 1.51, "C7–N12": 1.36, "N12–C13": 1.47, "Al1–H17": 2.02, "Al1–H18": 1.59}, "bader_charge_e": 0.86, "bader_charges_e": {"Al1": 2.07, "C2": 0.32, "N6": -1.06, "C7": 0.99, "C8": 0.02, "N12": -1.09, "C13": 0.3}, "work_function_eV": {"clean": 5.75, "with_it": 4.17}, "d_band_centre_of_the_bonded_atoms_when_clean_eV": -2.13, "largest_move_of_a_slab_atom_Å": 0.13, "wavenumbers_cm-1": "152i 60 89 114 116 149 187 214 226 263 271 278 311 359 398 460 468 473 500 526 554 625 656 814 961 1003 1014 1071 1079 1098 1124 1127 1323 1355 1369 1393 1405 1417 1421 1428 1441 1463 1503 1855 1974 2900 2904 2954 2960 2964 2989 2994 3017 3092", "structure_Å": "Al1 0.00 0.00 2.00; C2 -0.52 4.53 2.94; H3 0.26 4.99 2.33; H4 -1.27 5.31 3.17; H5 -0.06 4.16 3.87; N6 -1.12 3.43 2.17; C7 -1.79 2.48 2.82; C8 -2.11 2.65 4.29; H9 -1.91 3.66 4.64; H10 -3.18 2.44 4.45; H11 -1.54 1.93 4.90; N12 -2.20 1.34 2.20; C13 -3.10 0.46 2.96; H14 -4.11 0.91 3.05; H15 -3.21 -0.48 2.42; H16 -2.70 0.24 3.96; H17 -1.27 -1.54 1.69; H18 0.16 -0.09 3.58; Ir(s) -1.04 -1.21 0.11; Ir(s) 1.75 -1.16 0.05; Ir(s) 0.42 1.25 -0.01; Ir(s) -1.01 3.58 0.11; Ir(s) -2.39 1.24 0.11"}}, "notes": ["No barrier was sought between the gas and its adsorbed state."], "doubts": ["Some of these results are doubtful; see the notes after them."], "notes_on_the_results": {"doubts": ["AlH2(Me-amd)* is 1.15 eV higher in rev-vdW-DF2 in the lowest pose found with no bond past the usual limit.", "AlH2* is 0.24 eV higher in rev-vdW-DF2 in the lowest pose found with no bond past the usual limit."]}, "run_times": ["a search for a fragment's poses with the learned potential PET-MAD (114 atoms): 1,094 s on 16 vCPUs (Intel Xeon).", "a search for a step's saddles with the learned potential PET-MAD, 2 runs (114 atoms): 3,256 to 3,344 s each on 16 vCPUs (Intel Xeon).", "rev-vdW-DF2 search for a saddle and its ends in our DFT code, with the learned potential PET-MAD choosing the steps, 2 runs (114 atoms): 453 to 779 s each on 16 vCPUs (AMD EPYC).", "rev-vdW-DF2 relaxation of a slab in our DFT code (96 atoms): 58 s on 16 vCPUs (AMD EPYC).", "rev-vdW-DF2 single point on a slab in our DFT code, with a search for lower electronic states, 3 runs (96 to 114 atoms): 37 to 1,840 s each on 16 vCPUs (AMD EPYC, Intel Xeon).", "r²SCAN+rVV10 single point on a slab in our DFT code, with a search for lower electronic states, 2 runs (96 to 114 atoms): 276 to 574 s each on 16 vCPUs (AMD EPYC, Intel Xeon).", "optB88-vdW single point on a slab in our DFT code, with a search for lower electronic states, 2 runs (96 to 114 atoms): 70 to 138 s each on 16 vCPUs (AMD EPYC, Intel Xeon).", "RPBE single point on a slab in our DFT code, with a search for lower electronic states, 2 runs (96 to 114 atoms): 52 to 73 s each on 16 vCPUs (AMD EPYC).", "searches for saddles and their ends with a learned potential, and not DFT (114 atoms): 23 s on one shared H100.", "rev-vdW-DF2 force constants of an adsorbate by finite differences in our DFT code, 3 runs (114 atoms): 1,002 to 1,145 s each on 16 vCPUs (AMD EPYC, Intel Xeon)."]}